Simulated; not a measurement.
{"formula": "Ag8In3", "space_group": "C2/m", "property": "relaxed structure and formation energy", "method": {"name": "r²SCAN", "program": "dft", "known_error": "On alloys and other crystals with few anions or none in our tests, it missed measured formation enthalpies by 0.05 eV per atom and volumes by 1.5% on average. Its competing phases and elements may have used any of our builds. Put on one zero, their energies agreed within 0.13 meV per atom in nine of ten, but about one magnetic run in fifty ended in another state."}, "notes": ["A learned potential took the relaxation's first steps, and DFT finished it. No distortion of lower symmetry was looked for, except any that an order of spins or orbitals brings, so the crystal may be unstable against one.", "The hull is built from a list of measured and predicted phases of these elements, in the same method. Most of those were relaxed by a learned potential and then loosely by DFT, which in a few left the potential's cell as it was.", "In our tests the cohesive energies of 22 transition metals missed by 0.4 eV per atom on average, and a compound carries its elements' errors in proportion.", "The states at the Fermi level are averaged over about 0.1 eV.", "A label such as Ag1 counts that element's sites, in the structure's order.", "The formation energy is relative to fcc Ag and tetragonal In.", "Our list of phases has no other structure of this formula, so none was compared."], "values": {"formation_energy_eV_per_atom": -0.046, "energy_above_hull_meV_per_atom": 9, "cohesive_energy_eV_per_atom": 2.79, "band_gap_eV": 0.0, "states_at_fermi_level_per_eV_per_atom": 0.27, "unenhanced_sommerfeld_coefficient_mJ_per_K2_per_mol_of_atoms": 0.65, "density_g_per_cm3": 9.86, "volume_Å3_per_atom": 18.48, "magnetic_order": "none", "dimensions_of_bonding": 3, "is_polar": false, "nearest_neighbours_Å": {"Ag–In": 2.93, "Ag–Ag": 2.94}, "neighbours": {"Ag1": "4 In (2 at 2.93 and 2 at 2.96 Å) and 8 Ag at 2.95 to 3.01 Å [cuboctahedron]", "Ag2": "4 In (1 at 2.93, 2 at 2.94 and 1 at 2.97 Å) and 8 Ag at 2.94 to 2.99 Å [cuboctahedron]", "Ag3": "5 In (1 at 2.93, 2 at 3.00 and 2 at 3.01 Å) and 7 Ag at 2.95 to 3.01 Å [cuboctahedron]", "Ag4": "8 Ag at 2.94 to 2.97 Å and 4 In (2 at 2.95 and 2 at 2.98 Å) [cuboctahedron]", "In1": "12 Ag at 2.94 to 2.98 Å [cuboctahedron]", "In2": "11 Ag at 2.93 to 3.01 Å and 1 In at 3.12 Å [cuboctahedron]"}, "lowest_mixture_of_other_formulas": [{"formula": "Ag3In", "space_group": "Pmmn", "share_of_atoms": 0.946, "formation_energy_eV_per_atom": -0.054, "structure_is_by_analogy": true}, {"formula": "AgIn2", "space_group": "Fm-3m", "share_of_atoms": 0.054, "formation_energy_eV_per_atom": -0.066, "structure_is_by_analogy": true}], "energy_above_that_mixture_meV_per_atom": 9}, "structure": {"cell": {"a": 9.337, "b": 4.2, "c": 10.747, "beta": 105.26}, "sites": [["Ag", "4i", 0.1781, 0, 0.272], ["Ag", "4i", 0.2753, 0, 0.9113], ["Ag", "4i", 0.3649, 0, 0.5467], ["Ag", "4i", 0.453, 0, 0.1817], ["In", "2a", 0, 0, 0], ["In", "4i", 0.0983, 0, 0.6417]], "relaxed_in": "r²SCAN", "before_relaxation": {"source": "a calculated one from the Alexandria database", "space_group": "C2/m", "cell": {"a": 9.509, "b": 4.255, "c": 10.719, "beta": 104.3}, "sites": [["Ag", "4i", 0.179, 0, 0.2721], ["Ag", "4i", 0.2755, 0, 0.9117], ["Ag", "4i", 0.3648, 0, 0.5466], ["Ag", "4i", 0.4539, 0, 0.182], ["In", "2a", 0, 0, 0], ["In", "4i", 0.0986, 0, 0.6421]]}}, "notes_on_the_results": {"notes": ["The AgIn₂ in the mixture lies 19 meV per atom below a measured form, which is in space group I4/mcm (COD 1509415).", "The relaxed crystal is itself among the listed phases, one from Alexandria.", "No lower state came from starting with parallel spins."]}, "run_times": {"relaxation_and_ground_state": ["The learned potential PET-MAD, first guess at the structure, which DFT may not use (11 atoms): 15 s on 4 vCPUs (Intel Xeon).", "r²SCAN single point, 2 runs (11 atoms, spin-polarised): 7 s (48 k-points) and 9 s (180 k-points, light settings) on 16 vCPUs (AMD EPYC).", "r²SCAN single point, 3 runs (11 atoms): from 14 s (180 k-points, light settings) to 40 s (480 k-points) on 4 vCPUs, summing to 75 s.", "r²SCAN relaxation (11 atoms, 200 k-points, 5 steps): 28 s on 4 vCPUs (AMD EPYC).", "r²SCAN relaxation (11 atoms, 480 k-points, 6 steps): 4 s on one H100 GPU.", "r²SCAN single point with band energies (11 atoms, 240 k-points, bands at 318 k-points): 23 s on 16 vCPUs (AMD EPYC).", "Together these used 18 vCPU-minutes and 4 s of an H100."]}}